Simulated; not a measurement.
{"formula": "YNbO4", "space_group": "P2/c", "property": "effective masses", "method": {"name": "r²SCAN without spin–orbit coupling or phonons, as the bare bands' conductivity masses, averaged over each edge's carriers at 300 K", "program": "The DFT code and BoltzTraP2 26.3.1", "known_error": "In our tests against HSE06 with spin–orbit coupling, r²SCAN's mean masses were 8% off for the electrons of 12 semiconductors and 13% off for the holes of nine, which were mostly too light."}, "notes": ["A carrier's mass is the harmonic mean over directions.", "The distance to the next band is the least at one k-point, among the states within 0.1 eV of the edge.", "Coordinates of k are in the reciprocal axes of the conventional cell.", "The remaining notes are on the crystal's structure and ground state.", "In a wide-gap oxide of Ti, V, Nb, Ta, Mo or W, the gap in r²SCAN is typically 0 to 15% below the measured edge of absorption, by our tests."], "values": {"electron_mass_mₑ": 2.4, "electron_masses_by_direction_mₑ": {"at 16° from [10−1]": 1.7, "at 14° from [101]": 2.7, "along b": 3.3}, "electron_density_of_states_mass_mₑ": 3.6, "effective_density_of_conduction_states_at_300_K_per_cm3": 1.7e+20, "conduction_bottom_at": "near k = (0.37, 0.5, 0.31)", "distance_to_the_next_conduction_band_eV": 0.16, "hole_mass_mₑ": 2.2, "hole_masses_by_direction_mₑ": {"at 14° from [10−1]": 1.3, "at 17° from [101]": 3.1, "along b": 3.5}, "hole_density_of_states_mass_mₑ": 2.2, "effective_density_of_valence_states_at_300_K_per_cm3": 8.4e+19, "valence_top_at": "Γ", "distance_to_the_next_valence_band_eV": 0.14}, "structure": {"cell": {"a": 5.106, "b": 5.43, "c": 5.313, "beta": 95.66}, "sites": [["Y", "2e", 0, 0.2408, 0.25], ["Nb", "2f", 0.5, 0.7039, 0.25], ["O", "4g", 0.2533, 0.0792, 0.5948], ["O", "4g", 0.2639, 0.4401, 0.9802]], "relaxed_in": "r²SCAN", "starting_structure": "a calculated one from the Alexandria database"}, "ground_state": {"method": "r²SCAN", "program": "dft", "energy_above_hull_meV_per_atom": 0, "magnetic_order": "none"}, "run_times": {"this_property": ["r²SCAN single point with band energies, 5 runs (12 atoms, 72 k-points): from 6 s to 9 s (both of those: bands at 320 k-points) on 16 vCPUs (AMD EPYC), summing to 39 s.", "r²SCAN single point with band energies (12 atoms, 72 k-points, bands at 1 k-point): 7 s on 4 vCPUs (AMD EPYC).", "BoltzTraP2, band interpolation and Boltzmann transport (12 atoms, 7 bands, 618 irreducible k-points): 9 s on 4 vCPUs (Intel Xeon).", "Together these used 11 vCPU-minutes."]}}